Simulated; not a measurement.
{"material": "amorphous As₅₀Te₄₂Se₈", "nominal_atomic_percent": {"As": 50.0, "Se": 8.0, "Te": 42.0}, "how_its_cells_were_made": "A learned potential (a NEP) cooled 6 melts of about 100 atoms (starting temperature 1200 K) at 0.7 K/ps, under 0.3 GPa, and another, PET-MAD, annealed them. VASP, in r²SCAN+rVV10 without spin, then relaxed each glass's atoms and volume at 0 K. The melts were cooled under a load, which was chosen to bring six trial glasses near their measured densities. So fast a quench leaves more disorder than a real glass has, and the composition may really crystallise or unmix.", "cell": "Number 2 of 6. One cell's values scatter about the glass's.", "atoms_in_the_cell": {"As": 50, "Se": 8, "Te": 42}, "structure": {"method": "A learned potential's quench, last relaxed in r²SCAN+rVV10 by our DFT code.", "cubic_cell_side_angstrom": 14.57, "positions_angstrom": {"As": [[7.36, 8.23, 9.91], [10.11, 1.72, 0.12], [7.51, 6.05, 12.86], [13.76, 5.04, 9.91], [4.9, 0.13, 6.59], [10.7, 1.25, 3.64], [5.24, 3.12, 3.33], [8.05, 1.14, 13.4], [2.39, 8.82, 13.1], [8.86, 13.75, 12.12], [5.57, 11.66, 10.14], [10.72, 12.2, 9.34], [10.65, 11.01, 11.58], [10.81, 4.2, 6.51], [0.73, 11.76, 13.74], [13.44, 13.59, 5.99], [12.23, 5.05, 0.27], [0.15, 4.24, 7.72], [0.74, 7.17, 7.42], [13.55, 8.67, 4.75], [6.85, 10.97, 1.17], [3.01, 4.78, 0.28], [12.36, 0.04, 11.68], [0.25, 14.23, 3.99], [11.05, 12.93, 13.07], [10.69, 6.74, 3.45], [13.83, 2.65, 10.75], [5.53, 2.97, 6.55], [3.87, 10.19, 0.08], [9.56, 11.75, 5.86], [0.23, 11.51, 6.26], [8.62, 8.12, 12.06], [6.14, 14.06, 10.31], [5.03, 8.52, 10.61], [3.47, 9.48, 2.44], [9.18, 5.76, 9.18], [1.65, 12.16, 4.33], [3.57, 4.57, 4.39], [2.49, 2.42, 14.37], [12.91, 7.18, 6.81], [4.76, 6.8, 4.33], [7.19, 14.01, 7.25], [10.16, 9.63, 1.04], [12.95, 8.74, 9.88], [8.66, 9.95, 4.35], [13.13, 4.87, 5.95], [4.28, 0.38, 8.95], [5.4, 2.65, 8.94], [8.32, 2.89, 1.44], [10.81, 9.21, 3.4]], "Se": [[12.94, 10.32, 11.7], [10.87, 4.02, 8.9], [1.88, 10.76, 11.81], [4.61, 7.41, 2.0], [7.86, 8.78, 1.12], [9.1, 3.07, 3.67], [10.41, 6.96, 10.93], [2.79, 12.3, 0.4]], "Te": [[3.91, 2.34, 12.14], [11.49, 10.06, 8.04], [4.17, 12.05, 6.77], [11.06, 1.56, 6.25], [4.79, 14.03, 12.61], [13.28, 6.77, 2.93], [0.53, 14.09, 12.64], [13.09, 13.23, 9.61], [7.73, 2.1, 7.64], [0.89, 9.14, 9.12], [11.65, 12.46, 4.35], [5.37, 11.08, 3.41], [12.99, 12.29, 1.31], [1.98, 1.24, 5.24], [0.38, 8.23, 0.2], [12.9, 2.46, 2.85], [6.23, 11.32, 12.61], [1.73, 4.72, 2.57], [7.16, 0.46, 1.26], [9.22, 12.08, 1.55], [10.99, 3.55, 12.99], [1.42, 5.77, 11.17], [1.66, 1.86, 10.01], [1.62, 8.38, 5.19], [9.91, 6.05, 1.01], [13.97, 1.72, 8.1], [5.05, 6.94, 12.69], [3.86, 0.87, 3.16], [3.21, 4.94, 9.2], [9.91, 1.04, 10.59], [8.23, 8.03, 6.14], [0.25, 10.68, 2.64], [13.17, 6.86, 13.08], [13.78, 0.81, 0.56], [5.49, 4.21, 0.92], [7.52, 4.49, 10.76], [7.71, 10.67, 8.95], [0.05, 3.13, 13.67], [7.9, 13.51, 4.81], [1.85, 12.55, 8.1], [4.37, 7.27, 8.29], [7.32, 6.07, 4.45]]}}, "density": {"method": "The volume that VASP's r²SCAN+rVV10 gave after the learned potential's quench.", "known_error": "It was about 4% under the measured density in 32 chalcogenide glasses and films.", "g_per_cm3": 5.23}, "thermal_conductivity": {"method": "Calculated by the harmonic theory of Allen and Feldman, in r²SCAN+rVV10 without spin, by our plane-wave PAW DFT code. That relaxed the cell's atoms again at its volume, to 0.003 eV/Å, and found its force constants by perturbation theory, at 300 eV and Γ. They were interpolated to 4×4×4 wavevectors. The long-ranged forces of the Born charges are left out in this cell, where the filled and empty levels at that k-point, which may be a defect's, lie within 0.5 eV, and the levels there are smeared by 0.05 eV. A mode's diffusivity sums its couplings to the others by the heat flux, and we gave that sum's delta function a Gaussian's standard deviation of 0.33 meV, which is four spacings of the lower half of the modes. The modes have Bose–Einstein statistics, and the structure is frozen at every temperature. Anharmonicity, the long free paths of sound waves, any electrons' heat and a film's interfaces are left out.", "known_error": "It usually reads low, and it failed its check on changes. For about 35 chalcogenide glasses and films at room temperature, it gave a median of about 0.75 of the measured value, and 0.6 to 1.15 for eight in ten. Most bulk selenides read about 0.7, as did Ge₂Sb₂Te₅, the best-measured film, while one laboratory's films and two Te-rich glasses mostly read high. It followed the changes among bulk Ge–Ga–Se glasses, but among like tellurides it did worse than assuming none. Other temperatures are unchecked, and many such glasses soften or crystallise below 600 K.", "at_300_k_w_per_m_k": 0.133, "along_x_y_and_z_at_300_k_w_per_m_k": [0.138, 0.136, 0.126], "by_temperature_w_per_m_k": {"100 K": 0.124, "150 K": 0.129, "200 K": 0.131, "250 K": 0.132, "300 K": 0.133, "400 K": 0.133, "500 K": 0.134, "600 K": 0.134}}, "run_times": ["r²SCAN+rVV10 relaxation, perturbation theory and Allen–Feldman sums in our DFT code (100 atoms): 1,024 s on 16 vCPUs (AMD EPYC)."]}